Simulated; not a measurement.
{"material": "amorphous Al₅₅Si₃₈Y₇ oxynitride with 18% N", "family": "amorphous high-κ oxides", "design": {"base": "Al", "second": "Y", "second_percent": 7, "third": "Si", "third_percent": 38, "fourth": null, "fourth_percent": 0, "nitrogen": 18}, "nominal_atomic_percent": {"Al": 21.56, "N": 10.94, "O": 49.85, "Si": 14.9, "Y": 2.74}, "method": "The learned potential PET-MAD-S 1.6 cooled 6 melts of about 101 atoms (starting temperature 3600 to 4200 K) at 79 to 93 K/ps, with its pressure corrected to DFT's, to 45% of their starting temperature, and then to 300 K in a few ps. r²SCAN+rVV10 then relaxed each glass's atoms and volume at 0 K. Springs kept the hot anions from pairing. So fast a quench leaves more disorder than a real glass has, and the composition may really crystallise or unmix. VASP then calculated the cells in r²SCAN+rVV10 at one k-point, without spin. A cell counts as relaxed if no force is over 0.15 eV/Å. A learned potential proposes how the ions follow a strain or a field, and directions in which it slides are pinned. That can leave one cell's modulus a fifth too high. The moduli are Voigt's averages, an upper bound. Neighbours are counted within 1.32 times the cation's usual distance to its three nearest anions, and their means are over the cations. The mean bond length averages each kind of bond's median. The formation energy is from the elements' crystals and molecules, whose runs had their own cutoff and k-meshes, with no correction. The electrons' responses are plain r²SCAN's. The spectrum is of independent electrons on a finer mesh, with the empty bands raised by HSE06's shift. Tauc's line is fitted where α is 30,000 to 200,000 per cm, and no gap is given where it ends well below the cells' lowest transitions. The index is at 633 nm, from ε∞ in a finite field, with that spectrum's dispersion.", "check_against_measurements": {"summary": "Against measurements on dense films and bulk glasses of oxides and oxynitrides, this method's mean error, and its root-mean-square error in a change, were: density 1% low and 5% (45 cases); Young's modulus 18% low and 21% (29 cases); index 1% high and 3% (34 cases); dielectric constant κ 3% low and 37% (76 cases); Tauc gap 13% low and 23% (31 cases, and 1 with no value). Over amorphous materials of all sorts, they were 1% high and 2% for 50 bond lengths, and 1% high and 13% for 53 coordination numbers. No formation energy or thermal conductivity was compared.", "properties": {"density": {"bar": "met", "least_change_taken_as_resolved": "12%"}, "Young's modulus": {"bar": "missed, with an error in a change of 21% (23% among films), against a bar of 11% and 64% for predicting no change", "least_change_taken_as_resolved": "26%"}, "refractive index": {"bar": "missed, with an error in a change of 4.1% among films, against a bar of 3.5% and 19% for predicting no change", "least_change_taken_as_resolved": "7%"}, "dielectric constant κ": {"bar": "missed, with an error in a change of 37% (45% among films), against a bar of 15% and 90% for predicting no change", "least_change_taken_as_resolved": "57%"}, "Tauc gap": {"bar": "missed, with an error in a change of 23%, against a bar of 9% and 39% for predicting no change", "least_change_taken_as_resolved": "26%"}, "mean bond length": {"bar": "missed, with an error in a change of 2.7% among films, against a bar of 2% and 22% for predicting no change", "least_change_taken_as_resolved": "4%"}, "mean coordination number": {"bar": "missed, with an error in a change of 13% (15% among films), against a bar of 10% and 69% for predicting no change", "least_change_taken_as_resolved": "17%"}}}, "density_g_per_cm3": {"mean": 3.043, "standard_error": 0.03, "cells": 6}, "youngs_modulus_gpa": {"mean": 131.234, "standard_error": 6.615, "cells": 6}, "refractive_index": {"mean": 1.71, "standard_error": 0.01, "cells": 4}, "static_dielectric_constant": {"mean": 7.805, "standard_error": 0.263, "cells": 4}, "tauc_gap_ev": {"mean": 5.267, "standard_error": 0.082, "cells": 4}, "mean_coordination": {"mean": 4.303, "standard_error": 0.023, "cells": 6}, "mean_bond_length_angstrom": {"mean": 1.811, "standard_error": 0.004, "cells": 6}, "formation_energy_ev_per_atom": {"mean": -2.768, "standard_error": 0.009, "cells": 6}, "reuss_lower_bound_on_youngs_modulus_gpa": 119.809, "neighbours": {"Al": {"N": {"number": 0.863, "median_distance_angstrom": 1.855}, "O": {"number": 3.374, "median_distance_angstrom": 1.798}}, "N": {"Al": {"number": 1.712, "median_distance_angstrom": 1.855}, "Si": {"number": 1.424, "median_distance_angstrom": 1.71}, "Y": {"number": 0.197, "median_distance_angstrom": 2.435}}, "O": {"Al": {"number": 1.459, "median_distance_angstrom": 1.798}, "Si": {"number": 0.881, "median_distance_angstrom": 1.633}, "Y": {"number": 0.314, "median_distance_angstrom": 2.333}}, "Si": {"N": {"number": 1.044, "median_distance_angstrom": 1.71}, "O": {"number": 2.967, "median_distance_angstrom": 1.633}}, "Y": {"N": {"number": 0.765, "median_distance_angstrom": 2.435}, "O": {"number": 5.588, "median_distance_angstrom": 2.333}}}, "spectrum": {"note": "Near and below the gap it includes the defect states that so fast a quench leaves.", "photon_energy_ev": [4.3, 4.8, 5.3, 5.8, 6.3, 6.8, 7.3, 7.8, 8.3], "epsilon_2": [0.004, 0.012, 0.053, 0.136, 0.271, 0.498, 0.756, 1.105, 1.473]}, "notes_on_the_results": {"remarks": ["HSE06's highest filled and lowest empty levels at Γ, which may be a defect's, lie 4.46, 4.26, 4.10, 4.56 eV apart in the cells. It puts the six levels on each side of the gap 1.01 eV further apart, on average, than r²SCAN does.", "Tauc's line is fitted to the cells' mean r²SCAN spectrum of independent electrons, raised by that much, where α is 30,000 to 200,000 cm⁻¹. α first reaches 10,000 cm⁻¹ at 5.40 eV and 100,000 cm⁻¹ at 6.95 eV.", "The cells' own indices are 1.680, 1.712, 1.727, 1.720, and those cells' mean density is 3.029 g/cm³."]}, "run_times": ["melt and quench on the learned potential PET-MAD-S 1.6 (with VASP's single points, to correct its pressure), 6 runs (97 to 102 atoms): 7,476 to 8,159 s each on 4 vCPUs (AMD EPYC).", "r²SCAN+rVV10 relaxation in VASP, 6 runs (97 to 102 atoms): 246 to 448 s each on 16 vCPUs (AMD EPYC, Intel Xeon).", "r²SCAN response to a field in VASP, 4 runs (97 to 102 atoms): 852 to 1,801 s each on 16 vCPUs (AMD EPYC).", "r²SCAN+rVV10 force constants in VASP, 4 runs (97 to 102 atoms): 430 to 929 s each on 16 vCPUs (AMD EPYC, Intel Xeon).", "r²SCAN+rVV10 elastic constants in VASP, 6 runs (97 to 102 atoms): 542 to 1,131 s each on 16 vCPUs (AMD EPYC, Intel Xeon).", "HSE06 levels in VASP, 4 runs (97 to 102 atoms): 117 to 189 s each on 16 vCPUs (AMD EPYC, Intel Xeon).", "r²SCAN optical spectrum in VASP, 4 runs (97 to 102 atoms): 372 to 822 s each on 16 vCPUs (AMD EPYC, Intel Xeon)."]}